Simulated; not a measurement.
{"formula": "CaSiO3", "space_group": "P-1", "property": "point defect", "of": {"defect": "interstitial Ca"}, "method": {"name": "HSE06 supercell at one k-point, with the atoms held where r²SCAN left them after a search in PBEsol, and corrected for its size", "program": "VASP 6.6.1, with our DFT code for the band gap and the permittivities, and pydefect 0.10.1 for the correction", "known_error": "This sort of defect wasn't checked systematically, but donors' levels deeper than 0.1 eV were 0.3 eV from measured ones on average, and anion vacancies' 0.5 eV."}, "notes": ["Charges from +2 to 0 were calculated, in a supercell of 60 atoms whose images lie 9.5 Å apart. There, at one mean-value k-point, away from Γ, VASP relaxed seven defect structures with PBEsol, and then, with r²SCAN, the best at each charge that the defect held. A relaxation stops, often at its first step in the second functional, once it is predicted to gain under 4 meV more in the first or 8 meV in the second, and that gain is counted. One that runs out of steps may have up to 50 meV left. The size correction (after Kumagai and Oba) uses a static permittivity of 6.8 to 7.3 by axis.", "Only its likeliest places were calculated, so a lower one may have been missed. Only the nearest neighbours are listed, so longer bonds may be left out.", "The remaining notes are on the crystal's structure and ground state.", "The gap in r²SCAN is typically 20 to 30% too narrow, by our tests."], "caution": "Some of these results are doubtful; see the notes after them.", "values": {"host_band_gap_eV": 6.66, "stable_charges": [2, 1, 0], "further_charges_may_be_stable": true, "transition_levels": [{"charges": "+2/+1", "above_valence_band_eV": 5.8, "below_conduction_band_eV": 0.86}, {"charges": "+1/0", "above_valence_band_eV": 6.04, "below_conduction_band_eV": 0.63}]}, "structure": {"cell": {"a": 7.075, "b": 7.32, "c": 7.925, "alpha": 103.42, "beta": 95.33, "gamma": 90.05}, "sites": [["Ca", "2i", 0.0289, 0.2509, 0.0054], ["Ca", "2i", 0.2602, 0.9235, 0.6996], ["Ca", "2i", 0.2633, 0.4293, 0.7039], ["Si", "2i", 0.2302, 0.5462, 0.3152], ["Si", "2i", 0.2308, 0.1119, 0.3149], ["Si", "2i", 0.4434, 0.7763, 0.103], ["O", "2i", 0.0346, 0.5634, 0.1983], ["O", "2i", 0.0357, 0.036, 0.1963], ["O", "2i", 0.2348, 0.1266, 0.5183], ["O", "2i", 0.2358, 0.6328, 0.5199], ["O", "2i", 0.2724, 0.3208, 0.2801], ["O", "2i", 0.2998, 0.731, 0.9288], ["O", "2i", 0.3298, 0.2267, 0.9021], ["O", "2i", 0.4063, 0.6293, 0.2296], ["O", "2i", 0.4075, 0.9877, 0.2273]], "relaxed_in": "r²SCAN", "starting_structure": "a measured one from the Crystallography Open Database"}, "ground_state": {"method": "r²SCAN", "program": "our DFT code", "energy_above_hull_meV_per_atom": 0, "magnetic_order": "none"}, "notes_on_the_results": {"notes": ["VASP then ran HSE06 on three of the defect's structures and on the perfect cell, with the atoms held. Those are the states that were stable in r²SCAN or might become so, and the hybrid hasn't tested any other charge. The valence-band top is the perfect cell's highest level, moved by r²SCAN's step from its k-point to the true top, and the gap of 6.7 eV is HSE06's by our DFT code.", "As the Fermi level rises through the gap, the defect's charge goes from +2 to +1, then 0. (+2/+1) lies 5.80 eV above the valence-band top and 0.86 eV below the conduction-band bottom. (+1/0) lies 6.04 eV above the valence-band top and 0.63 eV below the conduction-band bottom. No negative state was found to be stable in the gap.", "Counting from the valence-band top, the study from r²SCAN's energies, in the same gap, has (+2/+1) at 5.68 eV; (+1/0) at 5.93 eV.", "At a charge of +2, it has 6 O at 2.19 to 2.57 Å. At a charge of +1, with one unpaired electron and 47% of the atoms' spin on two Ca and one O, it has 6 O at 2.22 to 2.61 Å. At a charge of 0, it has 6 O at 2.21 to 2.55 Å, and one O atom has moved 0.9 Å away from it.", "No run was made at a negative charge, since the search stops where PBEsol shows no level of the defect's own for more electrons, so such a state isn't ruled out.", "HSE06 often makes so wide a gap too narrow, by a few tenths of an eV or, in the widest, by over 2 eV, so levels may lie further from one edge or both than is given, and one just inside the true gap may be missed."]}, "run_times": {"this_property": ["Our DFT code, r²SCAN single point (30 atoms, 24 k-points): 17 s on 4 vCPUs (AMD EPYC).", "Our DFT code, HSE06 single point with band energies (30 atoms, 18 k-points, bands at 1 k-point): 2.3 min on 16 vCPUs (AMD EPYC).", "Our DFT code, r²SCAN single point with band energies (30 atoms, 48 k-points, bands at 4 k-points): 10 s on 16 vCPUs (AMD EPYC).", "Our DFT code, r²SCAN DFPT Γ-point phonons, permittivity and Born charges with their ground state (30 atoms, 24 k-points, further k-points of its own for the field's response): 79 s on 16 vCPUs (Intel Xeon).", "pydefect, finite-size charge corrections, 9 runs: 2 s each on 4 vCPUs, summing to 18 s.", "Its runs, timed or not, include those on the perfect crystal, and the semilocal search for the defect's structures."]}}